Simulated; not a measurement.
{"material": "amorphous Si₄₀Al₃₁Hf₂₉ oxynitride with 10% N", "nominal_atomic_percent": {"Al": 11.24, "Hf": 10.52, "N": 6.37, "O": 57.36, "Si": 14.51}, "how_its_cells_were_made": "The learned potential PET-MAD-S 1.6 cooled 6 melts of about 100 atoms (starting temperature 3900 to 4400 K) at 87 to 97 K/ps, with its pressure corrected to DFT's, to 45% of their starting temperature, and then to 300 K in a few ps. VASP, in r²SCAN+rVV10 without spin, then relaxed each glass's atoms and volume at 0 K. Springs kept the hot anions from pairing. So fast a quench leaves more disorder than a real glass has, and the composition may really crystallise or unmix.", "cell": "Number 5 of 6. One cell's values scatter about the glass's.", "atoms_in_the_cell": {"Al": 10, "Hf": 11, "N": 6, "O": 56, "Si": 14}, "structure": {"method": "A learned potential's quench, last relaxed in r²SCAN+rVV10 by our DFT code.", "cubic_cell_side_angstrom": 10.776, "positions_angstrom": {"Al": [[8.12, 3.21, 8.15], [6.96, 2.72, 5.03], [6.0, 8.95, 0.42], [7.74, 7.57, 5.73], [9.07, 5.64, 1.82], [8.94, 10.05, 1.42], [8.32, 2.46, 2.25], [4.18, 9.08, 6.18], [2.46, 10.4, 8.27], [0.37, 7.86, 2.2]], "Hf": [[3.92, 5.11, 9.9], [10.06, 8.49, 7.14], [9.32, 1.26, 10.0], [0.41, 6.65, 4.76], [0.48, 1.84, 7.1], [5.79, 4.74, 2.58], [2.53, 5.35, 2.82], [3.87, 8.19, 3.3], [4.93, 5.77, 5.47], [7.97, 0.16, 7.04], [3.03, 8.0, 10.78]], "N": [[5.33, 1.82, 4.58], [1.44, 4.91, 4.62], [1.83, 7.32, 3.28], [3.16, 5.87, 6.62], [4.42, 6.1, 3.43], [9.84, 8.2, 9.17]], "O": [[2.54, 1.9, 4.31], [0.86, 7.03, 7.14], [9.75, 2.46, 8.32], [8.25, 2.65, 3.91], [3.04, 1.26, 0.23], [8.04, 8.9, 6.87], [6.71, 2.82, 1.61], [3.92, 3.56, 2.86], [7.38, 8.06, 4.16], [0.05, 2.06, 5.23], [4.81, 7.76, 5.31], [5.8, 8.23, 2.07], [10.19, 6.44, 2.93], [0.85, 7.93, 0.5], [7.72, 2.99, 9.92], [1.76, 0.07, 6.61], [3.03, 9.47, 4.84], [3.32, 6.12, 0.8], [0.47, 2.19, 2.59], [7.33, 7.09, 9.11], [0.93, 0.02, 3.96], [9.07, 6.45, 0.3], [9.95, 10.68, 7.16], [5.42, 10.59, 0.4], [3.79, 3.81, 5.47], [5.52, 4.49, 0.33], [1.61, 3.46, 7.02], [6.21, 4.36, 4.61], [0.52, 8.77, 5.44], [9.39, 7.0, 5.85], [4.88, 8.04, 10.21], [1.55, 1.22, 8.84], [3.06, 8.6, 7.44], [3.25, 9.01, 1.63], [10.24, 10.32, 10.66], [7.46, 2.33, 6.77], [1.27, 4.51, 1.49], [7.83, 8.84, 0.19], [5.22, 10.43, 6.39], [10.07, 9.15, 2.3], [8.05, 4.88, 7.96], [4.0, 0.05, 8.92], [8.87, 1.16, 1.17], [7.47, 5.56, 2.38], [5.4, 5.27, 8.51], [2.73, 3.56, 9.75], [5.39, 9.87, 3.83], [7.89, 0.43, 9.02], [5.29, 2.13, 10.04], [0.52, 2.44, 0.03], [9.49, 3.81, 1.57], [6.62, 6.49, 6.58], [2.67, 6.6, 9.12], [7.35, 0.28, 5.14], [7.54, 10.19, 2.44], [1.62, 9.31, 9.41]], "Si": [[6.84, 5.91, 8.13], [4.47, 0.73, 10.3], [3.94, 2.68, 4.24], [1.54, 9.98, 5.19], [0.28, 3.29, 1.45], [0.21, 8.94, 10.15], [2.34, 4.49, 6.01], [5.74, 0.26, 4.96], [6.34, 3.07, 0.04], [6.7, 9.07, 3.15], [0.97, 1.63, 3.99], [2.42, 7.03, 7.57], [8.52, 7.59, 10.09], [2.03, 2.16, 10.11]]}}, "density": {"method": "The volume that VASP's r²SCAN+rVV10 gave after the learned potential's quench.", "known_error": "It was 4% from the measured density (root mean square) in 45 oxide glasses and dense films.", "g_per_cm3": 4.79}, "thermal_conductivity": {"method": "Calculated by the harmonic theory of Allen and Feldman, in r²SCAN+rVV10 without spin, by our plane-wave PAW DFT code. That relaxed the cell's atoms again at its volume, to 0.003 eV/Å, and found its force constants by perturbation theory, at 500 eV and Γ. They were interpolated to 4×4×4 wavevectors, with the long-ranged forces of the Born charges. A mode's diffusivity sums its couplings to the others by the heat flux, and we gave that sum's delta function a Gaussian's standard deviation of 1.4 meV, which is four spacings of the lower half of the modes. The modes have Bose–Einstein statistics, and the structure is frozen at every temperature. Anharmonicity, the long free paths of sound waves, any electrons' heat and a film's interfaces are left out.", "known_error": "It usually reads low, and it failed its check on films. For about 55 bulk oxide glasses at room temperature, it gave a median 0.8 of the measured value, and 0.65 to 1.1 for eight in ten. About a quarter of those were measured as diffusivities, which we multiplied by our own heat capacities. For 19 oxide and nitride films the median was 0.8 too, but that range was 0.5 to 1.6, and it predicted the changes between one laboratory's films no better than assuming none. In–Zn and In–Ga–Zn oxides read 0.45 to 0.75, and no oxide of Hf or Zr could be checked. Other temperatures are nearly unchecked, and the cold values can be much lower still, as Si₃N₄'s was at 100 K.", "at_300_k_w_per_m_k": 0.691, "along_x_y_and_z_at_300_k_w_per_m_k": [0.688, 0.724, 0.661], "by_temperature_w_per_m_k": {"100 K": 0.318, "150 K": 0.454, "200 K": 0.556, "250 K": 0.633, "300 K": 0.691, "400 K": 0.769, "500 K": 0.816, "600 K": 0.846}}, "dielectric_response": {"method": "Perturbation theory in r²SCAN+rVV10 by our DFT code, on a shifted 2×2×2 mesh, with the ions' part from the harmonic modes at Γ. One soft mode can dominate that part in a cell.", "known_error": "These weren't themselves checked against measurements. In 356 oxide cells both constants were a median 2% above those of a method in VASP, whose static constant erred by about 25% against measured oxides. That one was 1.6 to 1.8 times too high for five of nine films with much La or Zr, and only 0.4 to 0.6 of the four highest measured constants, those of Nb₂O₅, SrTa₂O₆, LaLuO₃ and a bismuth borate.", "electronic_dielectric_constant": 3.1, "static_dielectric_constant": 9.11, "mean_born_charges_e": {"Al": 2.85, "Hf": 4.42, "N": -2.38, "O": -1.96, "Si": 3.33}}, "run_times": ["r²SCAN+rVV10 relaxation, perturbation theory with a field and Allen–Feldman sums in our DFT code (97 atoms): 507 s on 16 vCPUs (AMD EPYC)."]}